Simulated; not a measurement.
{"formula": "C6H5ClIN", "space_group": "P2_12_12_1", "property": "relaxed structure and formation energy", "method": {"name": "r²SCAN+rVV10", "program": "dft", "known_error": "On molecular and organic crystals with hydrogen in our tests, none with a Hubbard U, it put 14 formation energies 0.1 eV per atom below their measured enthalpies, and made volumes 5% too small, on average. Its competing phases and elements may have used any of our builds. Put on one zero, their energies agreed within 0.13 meV per atom in nine of ten, but about one magnetic run in fifty ended in another state."}, "notes": ["The values with spin–orbit coupling rest on a further run, with no atom moved. All the others leave it out.", "The hull is built from a list of measured and predicted phases of these elements, in the same method. Most of those were relaxed by a learned potential and then loosely by DFT, which in a few left the potential's cell as it was.", "The formation energy leaves out zero-point energy, which matters with so much hydrogen, and in our tests those of compounds rich in N–H bonds lay 0.06 to 0.19 eV per atom below their measured enthalpies.", "The cohesive energy is relative to free atoms, and not to free molecules.", "An organic compound can lie far above the hull and still keep, since its bonds change only over high barriers.", "The groups are judged by their atoms' distances, and leave out bonds to metals.", "A label such as C1 counts that element's sites, in the structure's order.", "The formation energy is relative to graphite, H₂ molecules, N₂ molecules, solid I₂ and Cl₂ molecules.", "Our list of phases has no other structure of this formula, so none was compared.", "In a crystal of molecules, the gap in r²SCAN+rVV10 was typically 35 to 45% narrower than by G₀W₀ in our tests."], "values": {"formation_energy_eV_per_atom": -0.033, "energy_above_hull_meV_per_atom": 293, "cohesive_energy_eV_per_atom": 4.71, "band_gap_eV": 3.2, "gap_is_direct": false, "least_direct_gap_eV": 3.24, "density_g_per_cm3": 2.33, "volume_Å3_per_atom": 12.93, "magnetic_order": "none", "formation_energy_with_spin_orbit_eV_per_atom": -0.031, "band_gap_with_spin_orbit_eV": 3.19, "least_direct_gap_with_spin_orbit_eV": 3.23, "covalent_groups_of_non_metals_per_formula_unit": {"C6H5ClIN": 1}, "dimensions_of_bonding": 0, "is_polar": false, "nearest_neighbours_Å": {"H–N": 1.01, "C–H": 1.08, "C–C": 1.38, "C–N": 1.39, "C–Cl": 1.74, "C–I": 2.1}, "neighbours": {"C1": "2 C at 1.39 and 1.40 Å (122° apart) and 1 I at 2.10 Å", "C2": "2 C at 1.39 Å (121° apart) and 1 Cl at 1.74 Å", "C3, C5 and C6": "1 H at 1.08 to 1.09 Å and 2 C at 1.38 to 1.40 Å (C–C–C 119 to 122°)", "C4": "1 N at 1.39 Å and 2 C at 1.40 Å", "H1, H3 and H4": "1 C at 1.08 to 1.09 Å", "H2": "1 N at 1.02 Å, facing 1 N at 2.08 Å (N–H···N 168°)", "H5": "1 N at 1.01 Å, facing 1 Cl at 3.00 Å (N–H···Cl 135°, beyond van der Waals contact)", "N": "2 H at 1.01 and 1.02 Å (113° apart) and 1 C at 1.39 Å", "I": "1 C at 2.10 Å", "Cl": "1 C at 1.74 Å"}, "lowest_mixture_of_other_formulas": [{"formula": "NH4Cl", "space_group": "P-43m", "share_of_atoms": 0.429, "formation_energy_eV_per_atom": -0.706, "structure_is_from": "the Materials Project"}, {"formula": "C", "share_of_atoms": 0.411}, {"formula": "CH4", "space_group": "I-43m", "share_of_atoms": 0.089, "formation_energy_eV_per_atom": -0.258, "structure_is_from": "the Materials Project"}, {"formula": "I2", "share_of_atoms": 0.071}], "energy_above_that_mixture_meV_per_atom": 293}, "measured": ["Measured at 125 K: a = 4.154 Å, b = 11.368 Å and c = 15.855 Å (Quinn and Tanski, Acta Crystallographica E, 2014; COD 2239842). The relaxed volume is 3.3% smaller. In the measured cell, the relaxed fractional coordinates put every atom but H within 0.06 Å of its measured place, and every H within 0.19 Å. A measured place of H is often rough, above all where it was found with X-rays, which hardly see H and put it too near the atom that it is bonded to.", "Measured: volume 13.17 Å³/atom (90 K, diffraction).", "Measured: volume 13.37 Å³/atom (125 K, diffraction)."], "structure": {"cell": {"a": 4.093, "b": 11.256, "c": 15.711}, "sites": [["C", "4a", 0.0227, 0.0363, 0.4771], ["C", "4a", 0.0422, 0.5929, 0.1685], ["C", "4a", 0.0789, 0.1171, 0.412], ["C", "4a", 0.1511, 0.4305, 0.0364], ["C", "4a", 0.2142, 0.4892, 0.1847], ["C", "4a", 0.2333, 0.5906, 0.6191], ["H", "4a", 0.0933, 0.6708, 0.631], ["H", "4a", 0.1134, 0.711, 0.4862], ["H", "4a", 0.2161, 0.1977, 0.4236], ["H", "4a", 0.19, 0.5286, 0.7477], ["H", "4a", 0.2012, 0.3773, 0.9133], ["N", "4a", 0.1985, 0.3457, 0.9737], ["I", "4a", 0.2032, 0.0791, 0.5983], ["Cl", "4a", 0.0203, 0.1962, 0.2505]], "relaxed_in": "r²SCAN+rVV10", "before_relaxation": {"source": "a measured one from the Crystallography Open Database", "space_group": "P2_12_12_1", "cell": {"a": 4.154, "b": 11.368, "c": 15.855}, "sites": [["C", "4a", 0.0139, 0.0362, 0.4758], ["C", "4a", 0.0487, 0.5913, 0.168], ["C", "4a", 0.0695, 0.116, 0.4114], ["C", "4a", 0.1537, 0.4315, 0.0375], ["C", "4a", 0.2197, 0.4889, 0.1839], ["C", "4a", 0.2316, 0.5906, 0.6191], ["H", "4a", 0.1182, 0.6615, 0.6301], ["H", "4a", 0.125, 0.696, 0.483], ["H", "4a", 0.1867, 0.1864, 0.4216], ["H", "4a", 0.1977, 0.5266, 0.7387], ["H", "4a", 0.205, 0.376, 0.9217], ["N", "4a", 0.1988, 0.3472, 0.9742], ["I", "4a", 0.1931, 0.0793, 0.5959], ["Cl", "4a", 0.01, 0.1936, 0.2506]]}}, "notes_on_the_results": {"notes": ["DFT reaches this structure both by itself and after a learned potential has taken the relaxation's first steps. No distortion of lower symmetry was looked for, except any that an order of spins or orbitals brings, so the crystal may be unstable against one.", "The strongest bonds, judged by their lengths, form separate C₆H₅NICl groups, and the shortest contact between those is H–N at 2.08 Å. Between atoms other than H it is N–N at 3.09 Å.", "No moments survive from a start with parallel spins.", "The band gap is indirect, from Γ to the zone-boundary point k = (0.5, 0.5, 0). The least direct gap lies at Γ. Here k is in the reciprocal axes of the conventional cell."]}, "run_times": {"relaxation_and_ground_state": ["The learned potential PET-MAD, first guess at the structure, which DFT may not use (56 atoms): 28 s on 4 vCPUs (AMD EPYC).", "r²SCAN+rVV10 single point, 2 runs (56 atoms, 12 k-points, spin-polarised): 13 to 14 s each on 16 vCPUs (AMD EPYC).", "r²SCAN+rVV10 single point (56 atoms, 8 k-points): 36 s on 4 vCPUs (Intel Xeon).", "r²SCAN+rVV10 relaxation, 3 runs (56 atoms): from 13 s (8 k-points, 8 steps) to 27 s (12 k-points, 11 steps) on 16 vCPUs (AMD EPYC), summing to 61 s.", "r²SCAN+rVV10 single point with band energies, 2 runs (56 atoms, 12 k-points): 15 s (bands at 18 k-points) and 29 s (bands at 46 k-points) on 16 vCPUs (AMD EPYC).", "r²SCAN+rVV10+SOC single point with band energies (56 atoms, 8 k-points, bands at 11 k-points): 25 s on 16 vCPUs (AMD EPYC).", "Together these used 46 vCPU-minutes."]}}